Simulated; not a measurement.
{"formula": "RbBe2ScCl8", "space_group": "R-3", "property": "effective masses", "method": {"name": "r²SCAN+rVV10 without spin–orbit coupling or phonons, as the bare bands' conductivity masses, averaged over each edge's carriers at 300 K", "program": "The DFT code and BoltzTraP2 26.3.1"}, "notes": ["A carrier's mass is the harmonic mean over directions.", "The distance to the next band is the least at one k-point, among the states within 0.1 eV of the edge.", "Values are capped at 50 mₑ. A heavier mass is only rough, and the interpolation's noise can make it far too light.", "Coordinates of k are in the reciprocal axes of the conventional cell.", "The remaining notes are on the crystal's structure and ground state.", "The gap of a halide in r²SCAN+rVV10 is typically 25 to 35% too narrow, by our tests."], "caution": "Some of these results are doubtful; see the notes after them.", "structure": {"cell": {"a": 6.022, "c": 26.455}, "sites": [["Rb", "3a", 0, 0, 0], ["Be", "6c", 0, 0, 0.2487], ["Sc", "3b", 0, 0, 0.5], ["Cl", "6c", 0, 0, 0.3216], ["Cl", "18f", 0.009, 0.3461, 0.8884]], "relaxed_in": "r²SCAN+rVV10", "starting_structure": "a calculated one from the Alexandria database"}, "values": {"electron_mass_mₑ": 8.3, "electron_masses_by_direction_mₑ": {"in the ab plane": 5.7, "along c": "over 50"}, "electron_density_of_states_mass_mₑ": 14, "effective_density_of_conduction_states_at_300_K_per_cm3": 1.4e+21, "conduction_bottom_at": "zone-boundary point k = (0, 0.5, 1)", "distance_to_the_next_conduction_band_eV": 0.0, "hole_mass_mₑ": 5.9, "hole_masses_by_direction_mₑ": {"in the ab plane": 4.0, "along c": "over 50"}, "hole_density_of_states_mass_mₑ": 9.9, "effective_density_of_valence_states_at_300_K_per_cm3": 7.8e+20, "valence_top_at": "near k = (0.33, 0.35, 0.2)", "distance_to_the_next_valence_band_eV": 0.11}, "ground_state": {"method": "r²SCAN+rVV10", "program": "dft", "energy_above_hull_meV_per_atom": 31, "magnetic_order": "none"}, "notes_on_the_results": {"notes": ["Electrons, whose edge lies at the zone-boundary point k = (0, 0.5, 1): 5.72 mₑ in the ab plane and 73 along c, with a harmonic mean of 8.26. Their density-of-states mass, with all bands and valleys, is 14.5 mₑ. At the edge's own wavevector, the next band lies 0.15 eV higher. Among the states within 0.1 eV of the edge, that vertical distance falls to zero.", "Holes, whose edge lies at a point near k = (0.33, 0.35, 0.2): 4.02 mₑ in the ab plane and 84 along c, with a harmonic mean of 5.90. Their density-of-states mass, with all bands and valleys, is 9.88 mₑ. At the edge's own wavevector, the next band lies 0.41 eV lower. Among the states within 0.1 eV of the edge, that vertical distance falls to about 0.11 eV."], "on_the_method": {"known_error": "We have no test on bands as narrow as its electrons' and holes', whose masses depend strongly on the functional, and whose real carriers often hop as small polarons."}}, "run_times": {"this_property": ["r²SCAN+rVV10 single point with band energies, 3 runs (12 atoms, 32 k-points): from 8 s (bands at 1 k-point) to 15 s (bands at 35 k-points) on 4 vCPUs (Intel Xeon), summing to 32 s.", "r²SCAN+rVV10 single point with band energies, 3 runs (12 atoms, 32 k-points): from 12 s (bands at 259 k-points) to 27 s (bands at 320 k-points) on 16 vCPUs (Intel Xeon), summing to 55 s.", "BoltzTraP2, band interpolation and Boltzmann transport (12 atoms, 6 bands, 282 irreducible k-points): 4 s on 4 vCPUs (Intel Xeon).", "Together these used 17 vCPU-minutes."]}}